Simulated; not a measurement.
{"formula": "AgBi3O6", "space_group": "P2/m", "property": "orbital make-up of the electronic states", "method": {"name": "r²SCAN, with Löwdin's projections of the states", "program": "our DFT code", "known_error": "In our tests on 61 crystals, our DFT code and VASP agreed within 0.05 eV on a centre and 1 point on a share nine times in ten, but another choice of orbitals often changes a share by 10 to 60% of itself, and typically moves a centre by 0.1 eV, or by 0.3 for an early metal's d and 0.7 for a metal's p."}, "notes": ["Our DFT code projects the states on free atoms' orbitals, made orthogonal by Löwdin's method, and our own script averages over energy, so counts and shares are approximate.", "A shell's centre is the mean energy of the middle 80% of its filled states, over all its element's atoms, and its marks are the means around their 10% and 90% points. Its count includes its share of the bonds, so a formally empty shell has one too.", "What a shell has below the lowest energy that is counted, as in the 2s bands of N, O and F, is left out, so its count can be short.", "Energies are from the valence-band top, and states are counted down to −12 eV, or −17 for Bi 6s. A shell may have gaps between its marks, so its centre is a mean and needn't be a level. Weight in a distant band can pull a mark far out, and the centre too.", "The shares of the highest filled and the lowest empty state are means over any states that are degenerate with them. Those within 0.3 eV can differ, since a flatter band nearby can outweigh that state.", "The rest of the states lies in shells that aren't named, such as most elements' outer s, or in no orbital, as between the atoms. Most metals' empty p shells aren't projected on, so their neighbours' counts and shares take in part of that weight.", "These states are calculated without spin–orbit coupling, which would split Bi 6p.", "The remaining notes are on the crystal's structure and ground state.", "r²SCAN puts Cu's and Ag's filled d levels too high, so such a compound's gap is typically 0.8 to 1.5 eV too narrow, and can close."], "structure": {"cell": {"a": 3.955, "b": 5.677, "c": 6.953, "beta": 101.26}, "sites": [["Ag", "1a", 0, 0, 0], ["Bi", "1c", 0, 0, 0.5], ["Bi", "2n", 0.3827, 0.5, 0.2371], ["O", "2l", 0.5, 0.2672, 0.5], ["O", "4o", 0.0799, 0.243, 0.8051]], "relaxed_in": "r²SCAN", "starting_structure": "a calculated one, made by putting other elements into a structure from the Materials Project or the Crystallography Open Database and relaxing it with the learned potential PET-OMat"}, "values": {"filled_shells": {"Ag 4d": {"electrons_per_atom": 9.1, "centre_eV": -4.67, "lower_mark_eV": -6.1, "upper_mark_eV": -2.2}, "Bi 6s": {"electrons_per_atom": 1.8, "centre_eV": -8.47, "lower_mark_eV": -10.3, "upper_mark_eV": -0.9}, "Bi 6p": {"electrons_per_atom": 1.3, "centre_eV": -3.75, "lower_mark_eV": -5.7, "upper_mark_eV": -1.7}, "O 2p": {"electrons_per_atom": 5.0, "centre_eV": -2.72, "lower_mark_eV": -6.0, "upper_mark_eV": -0.7}}, "shares_within_0.3_eV_of_the_valence_band_top_percent": {"O 2p": 74, "Bi 6s": 15, "Ag 4d": 6, "Bi 6p": 2, "the rest": 2}, "shares_within_0.3_eV_of_the_conduction_band_bottom_percent": {"O 2p": 55, "Ag 4d": 29, "Bi 6p": 7, "Bi 6s": 3, "the rest": 6}, "shares_of_the_highest_filled_state_percent": {"O 2p": 71, "Bi 6s": 16, "Ag 4d": 8, "Bi 6p": 3, "the rest": 2}, "shares_of_the_lowest_empty_state_percent": {"O 2p": 57, "Ag 4d": 26, "Bi 6p": 6, "Bi 6s": 5, "the rest": 6}}, "ground_state": {"method": "r²SCAN", "program": "our DFT code", "energy_above_hull_meV_per_atom": 49, "magnetic_order": "none"}, "notes_on_the_results": {"notes": ["The remaining notes are on the crystal's structure and ground state.", "The crystal's relaxation began in space group P-1 with 10 atoms in the primitive cell, and ended within 0.03 Å of the higher symmetry of space group P2/m.", "Another structure of this formula, one from Alexandria in space group P2_1/c, lies 11 meV per atom below the crystal."]}, "run_times": {"this_property": ["Our DFT code, r²SCAN single point with density of states (10 atoms, 200 k-points, 1,120-point k-mesh for the density of states): 19 s on 16 vCPUs (AMD EPYC)."]}}